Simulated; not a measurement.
{"formula": "Y2Pd3Ga4", "space_group": "Cmce", "property": "electric field gradients and quadrupole couplings", "method": {"name": "r²SCAN", "program": "our DFT code", "known_error": "In our tests on 74 crystals, 83 quadrupole couplings of various elements lay typically 10% from the measured ones, and within 25% four times in five, though small ones can be far off."}, "notes": ["The gradients are for atoms at rest. Vzz is the tensor's principal value of largest size. A coupling is the size of eQVzz/h, for the isotope's tabulated quadrupole moment Q (Stone, IAEA, INDC(NDS)-0833, 2021). A site's number counts its element's sites in the structure's order."], "caution": "Some of these results are doubtful; see the notes after them.", "structure": {"cell": {"a": 5.717, "b": 15.063, "c": 7.528}, "sites": [["Y", "8f", 0, 0.11, 0.4088], ["Pd", "4a", 0, 0, 0], ["Pd", "8e", 0.25, 0.2685, 0.25], ["Ga", "8e", 0.25, 0.439, 0.25], ["Ga", "8f", 0, 0.178, 0.0196]], "relaxed_in": "r²SCAN", "starting_structure": "a calculated one from the Alexandria database"}, "values": {"sites": {"Y": {"Vzz_1e21_V_per_m2": -5.48, "asymmetry": 0.69}, "Pd1": {"Vzz_1e21_V_per_m2": -2.52, "asymmetry": 0.95, "isotope": "105Pd", "quadrupole_coupling_size_MHz": 40.2, "highest_NQR_line_MHz": 10.7}, "Pd2": {"Vzz_1e21_V_per_m2": 2.82, "asymmetry": 0.7, "isotope": "105Pd", "quadrupole_coupling_size_MHz": 45.0, "highest_NQR_line_MHz": 12.5}, "Ga1": {"Vzz_1e21_V_per_m2": 4.25, "asymmetry": 0.87, "Vzz_axis": "at 49° to its shortest bond (to Pd)", "isotope": "69Ga", "quadrupole_coupling_size_MHz": 17.6, "highest_NQR_line_MHz": 9.84}, "Ga2": {"Vzz_1e21_V_per_m2": -3.13, "asymmetry": 0.58, "Vzz_axis": "at 34° to its shortest bond (to Pd)", "isotope": "69Ga", "quadrupole_coupling_size_MHz": 13.0, "highest_NQR_line_MHz": 6.83}}}, "ground_state": {"method": "r²SCAN", "program": "our DFT code", "energy_above_hull_meV_per_atom": 51, "magnetic_order": "none"}, "notes_on_the_results": {"notes": ["By Löwdin's projections, Ga1's p orbital along the axis of Vzz holds 0.67 electrons, and the two across it 0.81 each on average; Ga2's p orbital along the axis of Vzz holds 0.84 electrons, and the two across it 0.74 each on average. These counts move charge from anions to cations, so they compare only between sites with like neighbours, and to about 0.03 electron. In our tests an imbalance of under 0.2 electron followed the gradient poorly.", "The gradient at Pd1 and Pd2 is what is left of large parts that cancel. In our repeats of gradients over 0.3 × 10²¹ V/m² that passed our other checks, our DFT code's and VASP's sizes differed by over a quarter at 3 of 36 sites of Pd and 12 of 55 of Pt.", "At Y, Pd1 and Pd2, a coarser mesh of k-points may change the gradient by up to a quarter, or by 0.04 × 10²¹ V/m² where it is small.", "Where the asymmetry is near 1, Vzz's sign and axis say little."]}, "run_times": {"this_property": ["Our DFT code, r²SCAN single point with electric field gradients, 2 runs (18 atoms): 31 s (320 k-points) and 44 s (672 k-points) on 16 vCPUs (Intel Xeon).", "Our DFT code, r²SCAN single point (18 atoms, 320 k-points): 44 s on 16 vCPUs (Intel Xeon).", "Together these used 32 vCPU-minutes."]}}